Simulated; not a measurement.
{"material": "ZrO2 with Ga on 6.25% of the cation sites and compensating vacancies on 1.56% of the O sites, as a (001) film at 0% biaxial strain", "series": ["Fluorite oxides with 2 Ga on cation sites and 1 anion vacancy, in a cell of 32 formula units, as a (001) film at 0% strain: the host changes", "ZrO2 with 2 X on cation sites and 1 anion vacancy, in a cell of 32 formula units, as a (001) film at 0% strain: the element X changes", "ZrO2 with 2n Ga on cation sites and n anion vacancies, in a cell of 32 formula units, as a (001) film at 0% strain: the number n changes", "ZrO2 with 2 Ga on cation sites and 1 anion vacancy, in a cell of 32 formula units, as a (001) film: the strain changes"], "method": "Plane-wave PAW DFT in our DFT code, with static nuclei, in a neutral periodic cell of 32 formula units, Zr30Ga2O63. Structures were searched with the learned potential PET-MAD, which also proposed the steps, and relaxed on r²SCAN+rVV10's forces at the k-point (¼, ¼, ¼). Values in r²SCAN, PBEsol and LDA are each relaxed again in that functional, on its own lattice, and HSE06's are single points on the r²SCAN+rVV10 structures. Energies, gaps and charges are taken on four k-points that include Γ, after a search for lower electronic states, which also tries spin in the main method, and in the others if the gap is narrow. A gap is between the last filled and the first empty level there, a defect's included. The smooth cutoff is centred at 570 eV, or 510 eV in HSE06. The film is a bulk cell with no surfaces, whose plane is held at this strain from the same composition's stress-free polar phase (positive is tensile). It can stretch and shear out of that plane. The polar phase's long axis is a, its polar and spacer layers alternate along b, and its polar axis is c. Space groups are those of the pure oxides. The starting state was tested for a plateau by relaxing its atoms further, towards 0.001 eV/Å, and then its cell if they moved, and any fall of over 0.5 meV per formula unit was kept. The reversed states and any minimum on a route weren't tested so. The cations are in one fixed quasi-random arrangement. Coordinations are Hoppe's effective ones, with their weighted bond lengths. The dopants' and vacancies' sites aren't searched again in the reversed state, so it can differ in energy. Uniform reversal is a climbing elastic band on which the rows of anions along c are held in step, as is the ions' net shift along a and b. The atoms are otherwise free. A barrier is its top over the starting state. That top wasn't tested for a second unstable direction, so a lower way may lie beside it. The polarisation is half the charge that a reversal moves along c, by Berry phases. Those phases, and the images' and the reversed state's energies, are at (¼, ¼, ¼). The steepest slope is the field along c at which the band's own path would run downhill throughout. Nothing is relaxed in a field, so it only estimates the intrinsic coercive field. Real films switch by nuclei and moving walls, at lower fields. The free path holds no atoms, and its barrier depends on the cell's size. It was searched with PET-MAD, on which its way between the saddles rests. The other methods have only the saddle that is highest in the main one.", "known_errors": ["The checks against measurements give mean differences, for r²SCAN+rVV10 unless another method is named. Our marks were set beforehand. A value's is in brackets, and changes between compositions or stresses have to be within 50% of their size, with 80% going the right way.", "The polarisation by the tetragonal route, against spontaneous ones inferred from Y-doped HfO2 films: 12% off on 3 values (mark 20%). This met our marks.", "That polarisation, against √3 times the remanent one of (111) HfO2 films with Ce, Y or Zr: 2.1 times as large on 5 values (mark 20%); the changes are 46% off; 2 of 2 go the right way. This missed our marks. A remanent value counts only the part of a film that is polar and switches.", "The steepest slope of a uniform reversal's energy against its polarisation, on the route where it's least, against the coercive fields along c of (111) HfO2 films with Ce, Y or Zr: 7.7 times as large on 5 values (mark 50%). This missed our marks. Films switch by nuclei and moving walls.", "Barriers have no measured values. Other dopants weren't checked, nor the effects of vacancies or strain.", "VASP's r²SCAN+rVV10 differs by 4% on 22 barriers (of 74 meV per formula unit on average).", "In undoped crystals, on 24 barriers (of 106 meV per formula unit on average), the differences from the RPA are 5% for r²SCAN+rVV10, 7% for r²SCAN, 5% for PBEsol, 9% for LDA and 12% for HSE06.", "The free path is searched twice, the second time harder, and the lower sound one is kept. ", "Our DFT code warns that the Berry phases' mesh is coarse, but 2×2×4 k-points changed 15 polarisations by 0.3% at most.", "Another quasi-random arrangement of the dopants changed 48 uniform barriers by 11% on average, and 37 meV per formula unit at most."], "starting_state": {"r²SCAN+rVV10": {"a_b_c_A": [5.261, 5.051, 5.078], "angles_deg": [90.4, 90.2, 90.0], "volume_per_cation_site_A3": 33.73, "by_element": {"Ga": {"coordination": 4.9, "bond_A": 1.959, "bader_charge_e": 2.01}, "Zr": {"coordination": 6.6, "bond_A": 2.139, "bader_charge_e": 2.69}, "O": {"coordination": 3.3, "bond_A": 2.127, "bader_charge_e": -1.34}}, "mean_anion_shifts_from_fluorite_A": {"tetragonal_along_a": 0.351, "polar_along_c": 0.238, "antipolar_along_c": 0.238}, "mean_stress_in_the_plane_GPa": 0.0}, "gap_eV": {"r²SCAN+rVV10": 4.02, "HSE06": 5.14}}, "uniform_reversal": {"by the tetragonal structure": {"motion": "The threefold oxygens go back through their fluorite sites, and the same layers end polar.", "no_band_to_a_reversed_state": "In r²SCAN+rVV10 the reversed state relaxed to a structure nearer to the tetragonal phase. It ended 0.15 Å rms from the pure tetragonal phase, with 0 atoms over 0.7 Å from its sites, and 6% of the way to the antipolar phase.", "barrier_to_the_tetragonal_phase_meV_per_formula_unit": {"r²SCAN+rVV10": 10.8, "HSE06": 10.4}, "r²SCAN+rVV10": {"tetragonal_minimum": "yes", "anions'_mean_travel_against_the_cations_A": 0.219, "effective_charge_of_an_anion_over_that_travel_e": -1.97, "images": {"charge_switched_uC_per_cm2": [0.0, 6.0, 12.8, 20.5, 25.5, 32.3, 40.5], "energy_meV_per_formula_unit": [0.0, 2.7, 7.8, 11.0, 9.5, 3.9, -0.2], "largest_force_left_eV_per_A": 0.03}}, "top": {"r²SCAN+rVV10": {"a_b_c_A": [5.261, 5.051, 5.083], "angles_deg": [89.9, 89.4, 90.0], "volume_per_cation_site_A3": 33.77, "by_element": {"Ga": {"coordination": 4.1, "bond_A": 1.897, "bader_charge_e": 1.99}, "Zr": {"coordination": 6.3, "bond_A": 2.132, "bader_charge_e": 2.69}, "O": {"coordination": 3.1, "bond_A": 2.116, "bader_charge_e": -1.34}}, "mean_anion_shifts_from_fluorite_A": {"tetragonal_along_a": 0.321, "polar_along_c": 0.123, "antipolar_along_c": 0.11}, "mean_stress_in_the_plane_GPa": -0.1}, "gap_eV": {"r²SCAN+rVV10": 4.17, "HSE06": 5.3}}}, "with the layers changing roles": {"motion": "The spacer layers turn polar as the polar ones turn into spacers. Halfway is the Pbcn structure, or the tetragonal one where the antipolar shift vanishes.", "barrier_meV_per_formula_unit": {"r²SCAN+rVV10": 26.0, "r²SCAN": 23.4, "PBEsol": 26.4, "HSE06": 23.4}, "polarisation_uC_per_cm2": {"r²SCAN+rVV10": 41.7, "r²SCAN": 39.5, "PBEsol": 43.0, "LDA": 44.1}, "steepest_slope_as_a_field_there_and_back_MV_per_cm": {"r²SCAN+rVV10": [5.0, 3.0], "r²SCAN": [4.1, 2.7], "PBEsol": [2.9], "LDA": [6.4, 4.5]}, "reversed_state's_energy_meV_per_formula_unit": {"r²SCAN+rVV10": 21.2, "r²SCAN": 18.9, "PBEsol": 20.8, "LDA": 24.0}, "antipolar_shift_near_halfway_A": {"r²SCAN+rVV10": 0.03, "r²SCAN": 0.03, "PBEsol": 0.03, "LDA": 0.03}, "r²SCAN+rVV10": {"anions'_mean_travel_against_the_cations_A": 0.451, "effective_charge_of_an_anion_over_that_travel_e": -1.98, "images": {"charge_switched_uC_per_cm2": [0.0, 5.4, 10.7, 16.1, 21.6, 27.3, 33.2, 39.0, 47.0, 54.0, 60.9, 68.8, 72.9, 78.4, 83.5], "energy_meV_per_formula_unit": [0.0, 2.3, 6.9, 11.8, 14.1, 13.5, 10.3, 7.5, 9.6, 16.4, 22.6, 26.1, 25.6, 22.9, 21.2], "largest_force_left_eV_per_A": 0.07}}, "top": {"r²SCAN+rVV10": {"a_b_c_A": [5.261, 5.051, 5.088], "angles_deg": [90.1, 88.4, 90.0], "volume_per_cation_site_A3": 33.78, "by_element": {"Ga": {"coordination": 4.7, "bond_A": 1.94, "bader_charge_e": 2.01}, "Zr": {"coordination": 6.2, "bond_A": 2.128, "bader_charge_e": 2.69}, "O": {"coordination": 3.1, "bond_A": 2.116, "bader_charge_e": -1.34}}, "mean_anion_shifts_from_fluorite_A": {"tetragonal_along_a": 0.328, "polar_along_c": -0.129, "antipolar_along_c": 0.132}, "mean_stress_in_the_plane_GPa": -0.9}, "gap_eV": {"r²SCAN+rVV10": 4.05, "HSE06": 5.15}}}, "across the cation planes": {"motion": "The threefold oxygens go on through a plane of cations, by the Pbcm structure. That moves charge the opposite way to the other two routes.", "barrier_meV_per_formula_unit": {"r²SCAN+rVV10": 128.8, "r²SCAN": 143.3, "PBEsol": 130.3, "LDA": 125.3, "HSE06": 163.0}, "polarisation_uC_per_cm2": {"r²SCAN+rVV10": 71.6, "r²SCAN": 73.1, "PBEsol": 70.7, "LDA": 71.2}, "steepest_slope_as_a_field_there_and_back_MV_per_cm": {"r²SCAN+rVV10": [15.0, 12.5], "r²SCAN": [15.9, 13.4], "PBEsol": [15.1, 13.0], "LDA": [15.7, 13.5]}, "reversed_state's_energy_meV_per_formula_unit": {"r²SCAN+rVV10": 10.1, "r²SCAN": 9.6, "PBEsol": 8.6, "LDA": 9.8}, "r²SCAN+rVV10": {"anions'_mean_travel_against_the_cations_A": 0.763, "effective_charge_of_an_anion_over_that_travel_e": -2.01, "images": {"charge_switched_uC_per_cm2": [0.0, 7.9, 18.0, 32.5, 51.1, 74.1, 92.2, 109.8, 124.6, 135.8, 143.3], "energy_meV_per_formula_unit": [0.0, 6.7, 32.6, 74.1, 109.8, 128.7, 114.9, 81.1, 44.1, 17.5, 10.1], "largest_force_left_eV_per_A": 0.04}}, "top": {"r²SCAN+rVV10": {"a_b_c_A": [5.261, 5.051, 4.969], "angles_deg": [89.7, 90.0, 90.0], "volume_per_cation_site_A3": 33.01, "by_element": {"Ga": {"coordination": 5.2, "bond_A": 1.985, "bader_charge_e": 1.99}, "Zr": {"coordination": 6.2, "bond_A": 2.136, "bader_charge_e": 2.67}, "O": {"coordination": 3.1, "bond_A": 2.113, "bader_charge_e": -1.34}}, "mean_anion_shifts_from_fluorite_A": {"tetragonal_along_a": 0.367, "polar_along_c": 0.619, "antipolar_along_c": 0.619}, "mean_stress_in_the_plane_GPa": 2.2}, "gap_eV": {"r²SCAN+rVV10": 3.81, "HSE06": 4.9}}}}, "easiest_uniform_route": {"r²SCAN+rVV10": "with the layers changing roles", "r²SCAN": "with the layers changing roles", "PBEsol": "with the layers changing roles", "HSE06": "with the layers changing roles"}, "lowest_free_path_found": {"search": "PET-MAD relaxed 8 paths, towards 2 reversed states. The one that was kept, by its r²SCAN+rVV10 top, began as the route with the layers changing roles, taken as a moving front. It has 2 high summits in PET-MAD, of which r²SCAN+rVV10 refined 1.", "barrier_meV_per_formula_unit": {"r²SCAN+rVV10": 22.7, "r²SCAN": 20.4, "PBEsol": 22.7, "LDA": 24.4, "HSE06": 19.6}, "r²SCAN+rVV10": {"barrier_eV_per_cell": 0.73, "barrier_over_the_lowest_uniform_one": 0.87, "rows_of_oxygen_at_the_top": {"under a fifth of the way": 0, "on their way": 4, "over four fifths of the way": 12}}, "top": {"r²SCAN+rVV10": {"a_b_c_A": [5.261, 5.051, 5.09], "angles_deg": [90.2, 88.8, 90.0], "volume_per_cation_site_A3": 33.81, "by_element": {"Ga": {"bond_A": 1.936, "bader_charge_e": 2.0}, "Zr": {"coordination": 6.4, "bond_A": 2.132, "bader_charge_e": 2.69}, "O": {"coordination": 3.2, "bond_A": 2.119, "bader_charge_e": -1.34}}, "mean_anion_shifts_from_fluorite_A": {"tetragonal_along_a": 0.34, "polar_along_c": -0.167, "antipolar_along_c": 0.175}, "mean_stress_in_the_plane_GPa": -0.8}, "gap_eV": {"r²SCAN+rVV10": 4.0, "HSE06": 5.1}}}, "changes": {"from": "ZrO2 with Ga on 6.25% of the cation sites and compensating vacancies on 1.56% of the O sites, stress-free", "the barrier to uniform reversal with the layers changing roles, in meV per formula unit": {"r²SCAN+rVV10": -3.4, "r²SCAN": -3.5, "PBEsol": -3.7, "HSE06": -4.0, "methods_agree_on_the_sign": "yes"}, "the barrier to uniform reversal across the cation planes, in meV per formula unit": {"r²SCAN+rVV10": 4.7, "r²SCAN": 5.9, "PBEsol": 4.3, "LDA": 3.3, "HSE06": 6.4, "methods_agree_on_the_sign": "yes"}, "the barrier on the lowest free path found, in meV per formula unit": {"r²SCAN+rVV10": -1.4, "r²SCAN": -1.7, "PBEsol": -1.6, "LDA": -2.0, "HSE06": -1.9, "methods_agree_on_the_sign": "too close to tell"}, "the polarisation that reverses across the cation planes, in μC/cm²": {"r²SCAN+rVV10": -0.2, "r²SCAN": -0.1, "PBEsol": -0.2, "LDA": -0.1, "methods_agree_on_the_sign": "too close to tell"}}, "r²SCAN+rVV10_structure_at_the_top_with_the_layers_changing_roles": {"cell_A": [[10.522, 0.0, 0.0], [0.0, 10.101, 0.0], [0.281, -0.009, 10.172]], "fractional_positions": {"Ga": "0.9948 0.9939 0.0145; 0.2280 0.5090 0.2732", "Zr": "0.0121 0.9894 0.5292; 0.9967 0.2399 0.2604; 0.9952 0.2405 0.7751; 0.0060 0.4938 0.0222; 0.0130 0.4898 0.5190; 0.9946 0.7543 0.2627; 0.9791 0.7462 0.7651; 0.2418 0.0102 0.2739; 0.2582 0.0194 0.7589; 0.2592 0.2741 0.0417; 0.2595 0.2651 0.5221; 0.2386 0.5000 0.7739; 0.2622 0.7531 0.0337; 0.2599 0.7463 0.5139; 0.5037 0.9951 0.0303; 0.5075 0.9899 0.5261; 0.4972 0.2517 0.2799; 0.4856 0.2585 0.7856; 0.5110 0.4955 0.0331; 0.5141 0.4913 0.5287; 0.4939 0.7464 0.2758; 0.4829 0.7538 0.7769; 0.7426 0.9949 0.2739; 0.7355 0.9952 0.7730; 0.7587 0.2507 0.0249; 0.7638 0.2519 0.5247; 0.7485 0.4949 0.2733; 0.7385 0.4902 0.7735; 0.7566 0.7571 0.0262; 0.7590 0.7521 0.5213", "O": "0.1597 0.1360 0.1476; 0.0857 0.1146 0.3853; 0.1593 0.1190 0.6264; 0.0841 0.0796 0.8736; 0.1026 0.3775 0.1489; 0.1627 0.3810 0.3972; 0.1059 0.3656 0.6500; 0.1435 0.3671 0.8997; 0.1627 0.6173 0.1349; 0.0832 0.6185 0.3758; 0.1639 0.6075 0.6221; 0.0849 0.6266 0.8799; 0.1016 0.8743 0.1062; 0.1492 0.8685 0.3903; 0.1095 0.8696 0.6660; 0.4105 0.1489 0.1274; 0.3402 0.1308 0.3866; 0.4076 0.1283 0.6430; 0.3269 0.1574 0.8821; 0.3541 0.4033 0.1663; 0.4132 0.3635 0.4182; 0.3563 0.3815 0.6578; 0.3920 0.3949 0.9081; 0.4194 0.6575 0.1097; 0.3351 0.6280 0.3663; 0.4149 0.6382 0.6236; 0.3245 0.6514 0.8697; 0.3534 0.8916 0.1505; 0.4005 0.8730 0.3992; 0.3550 0.8795 0.6423; 0.3765 0.8935 0.8970; 0.6604 0.1060 0.1232; 0.5852 0.1041 0.3748; 0.6660 0.1005 0.6181; 0.5768 0.1042 0.8727; 0.6085 0.3636 0.1510; 0.6566 0.3642 0.3991; 0.6069 0.3579 0.6515; 0.6415 0.3617 0.9020; 0.6643 0.6064 0.1228; 0.5869 0.6028 0.3721; 0.6708 0.5993 0.6172; 0.5752 0.6018 0.8661; 0.6031 0.8653 0.1481; 0.6475 0.8622 0.3975; 0.6040 0.8593 0.6482; 0.6371 0.8627 0.8990; 0.9141 0.1274 0.1123; 0.8351 0.1425 0.3656; 0.9150 0.1358 0.6226; 0.8280 0.1439 0.8646; 0.8573 0.3749 0.1459; 0.9063 0.3806 0.3931; 0.8583 0.3798 0.6475; 0.8966 0.3815 0.8959; 0.9108 0.6357 0.1217; 0.8360 0.6446 0.3662; 0.9140 0.6384 0.6165; 0.8271 0.6402 0.8694; 0.8504 0.8736 0.1538; 0.9014 0.8850 0.3975; 0.8542 0.8799 0.6477; 0.8982 0.8830 0.9016"}}, "run_times": ["tighter r²SCAN+rVV10 relaxations of the phases in our DFT code, 6 runs (95 atoms): 46 to 74 s each on 8 vCPUs (AMD EPYC, AMD EPYC 9755).", "one route's r²SCAN+rVV10 relaxations and elastic bands in our DFT code, with starts and steps from PET-MAD, 3 runs (95 atoms): 887 to 1,084 s each on 8 vCPUs (AMD EPYC 9755).", "a search for paths with PET-MAD, and its r²SCAN+rVV10 saddles in our DFT code, 2 runs (95 atoms): 759 to 1,113 s each on 16 vCPUs (Intel Xeon 6975P-C).", "r²SCAN+rVV10 single points in our DFT code, with a search for lower electronic states and Bader charges (95 atoms): 1,723 s on 8 vCPUs (AMD EPYC 9755).", "the phases, bands and saddle relaxed again in r²SCAN, in our DFT code, with steps from PET-MAD (95 atoms): 1,187 s on 8 vCPUs (AMD EPYC 9755).", "tighter r²SCAN relaxations of the phases in our DFT code (95 atoms): 230 s on 8 vCPUs (AMD EPYC 9755).", "r²SCAN single points in our DFT code, with a search for lower electronic states (95 atoms): 867 s on 8 vCPUs (AMD EPYC 9755).", "the phases, bands and saddle relaxed again in PBEsol, in our DFT code, with steps from PET-MAD (95 atoms): 980 s on 8 vCPUs (AMD EPYC 9755).", "tighter PBEsol relaxations of the phases in our DFT code (95 atoms): 260 s on 8 vCPUs (AMD EPYC 9755).", "PBEsol single points in our DFT code, with a search for lower electronic states (95 atoms): 196 s on 8 vCPUs (AMD EPYC 9755).", "the phases, bands and saddle relaxed again in LDA, in our DFT code, with steps from PET-MAD (95 atoms): 1,202 s on 8 vCPUs (Intel Xeon 6975P-C).", "tighter LDA relaxations of the phases in our DFT code (95 atoms): 148 s on 8 vCPUs (AMD EPYC 9755).", "LDA single points in our DFT code, with a search for lower electronic states (95 atoms): 174 s on 8 vCPUs (AMD EPYC 9755).", "HSE06 single points in our DFT code, with a search for lower electronic states, 2 runs (95 atoms): 11 to 56 s each on one H100.", "r²SCAN+rVV10 single points in our DFT code, with a search for lower electronic states and Berry phases (95 atoms): 1,770 s on 8 vCPUs (AMD EPYC 9755).", "r²SCAN single points in our DFT code, with a search for lower electronic states and Berry phases (95 atoms): 1,371 s on 8 vCPUs (AMD EPYC 9755).", "PBEsol single points in our DFT code, with a search for lower electronic states and Berry phases (95 atoms): 396 s on 8 vCPUs (Intel Xeon 6975P-C).", "LDA single points in our DFT code, with a search for lower electronic states and Berry phases (95 atoms): 337 s on 8 vCPUs (AMD EPYC 9755)."]}